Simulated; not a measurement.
{"formula": "LuBiO3", "space_group": "Pnma", "property": "point defect", "of": {"defect": "O vacancy", "site": ["O", "8d", 0.1828, 0.5635, 0.669]}, "method": {"name": "HSE06 supercell at one k-point, with the atoms held where r²SCAN left them after a search in PBEsol, and corrected for its size", "program": "VASP 6.6.1, with our DFT code for the band gap and the permittivities, and pydefect 0.10.1 for the correction", "known_error": "Seven anion vacancies' levels were 0.5 eV from measured ones on average."}, "notes": ["Only the nearest neighbours are listed, so longer bonds may be left out.", "In such a compound of Bi, HSE06's gap may be too wide as well as too narrow, and the levels' depths err with it.", "The remaining notes are on the crystal's structure and ground state.", "With spin–orbit coupling a gap in r²SCAN is usually too narrow, so it needn't be nearer the real one than the gap without."], "caution": "Some of these results are doubtful; see the notes after them.", "values": {"host_band_gap_eV": 3.96, "stable_charges": [2, 0], "further_charges_may_be_stable": true, "transition_levels": [{"charges": "+2/0", "above_valence_band_eV": 2.1, "below_conduction_band_eV": 1.86}]}, "structure": {"cell": {"a": 6.122, "b": 8.282, "c": 5.683}, "sites": [["Lu", "4a", 0, 0, 0], ["Bi", "4c", 0.0333, 0.25, 0.4878], ["O", "4c", 0.4538, 0.25, 0.639], ["O", "8d", 0.1828, 0.5635, 0.669]], "relaxed_in": "r²SCAN", "starting_structure": "a calculated one from the Open Quantum Materials Database"}, "ground_state": {"method": "r²SCAN", "program": "our DFT code", "energy_above_hull_meV_per_atom": 36, "magnetic_order": "none"}, "notes_on_the_results": {"notes": ["Charges from +2 to −4 were calculated, in a supercell of 80 atoms whose images lie 11.4 Å apart. There, at one mean-value k-point, away from Γ, VASP relaxed 17 defect structures with PBEsol, and then, with r²SCAN, the best at each charge that the defect held. A relaxation stops, often at its first step in the second functional, once it is predicted to gain under 4 meV more in the first or 8 meV in the second, and that gain is counted. One that runs out of steps may have up to 50 meV left. The size correction (after Kumagai and Oba) uses a static permittivity of 25 to 45 by axis. Of two sites it is on the one that is lowest at a charge of +2, by 0.11 eV in PBEsol. Its other charges were started only there, and on another site its levels may differ.", "VASP then ran HSE06 on seven of the defect's structures and on the perfect cell, with the atoms held. Those are the states that were stable in r²SCAN or might become so, and the hybrid hasn't tested any other charge. The valence-band top is the perfect cell's highest level, moved by r²SCAN's step from its k-point to the true top, and the gap of 4.0 eV is HSE06's by our DFT code. These values leave out spin–orbit coupling, which narrows the ground state's gap by 0.46 eV.", "The study in r²SCAN has these doubts. A charge more negative than −2 would be unusual for this defect, and isn't counted. Whether a charge more negative than 0 is stable isn't known, since that turns on an energy that this method can't give. The hybrid ran only on its structures, so a level beside a charge of −4 isn't settled here either.", "As the Fermi level rises through the gap, the defect's charge seems to go from +2 to 0, then −4. (+2/0) lies 2.10 eV above the valence-band top and 1.86 eV below the conduction-band bottom. It takes more than one electron at once (negative U), and there the charge +1 lies 0.12 eV higher. (0/−4) isn't settled, and came out 2.59 eV above the valence-band top and 1.37 eV below the conduction-band bottom. It takes more than one electron at once (negative U), and there the charge −1 lies 0.77 eV higher, −2 lies 0.62 eV higher and −3 lies 0.46 eV higher.", "Counting from the valence-band top, the study from r²SCAN's energies, in the same gap, has (+2/0) at 2.07 eV; (0/−4) at 2.61 eV. Not all of that study's levels are settled.", "At a charge of +2, its nearest Bi (at first 2.22 Å away) moves about 0.4 Å outwards, and its 2 nearest Lu (at first 2.24 Å away) move about 0.25 Å outwards. At a charge of 0, its nearest Bi (at first 2.22 Å away) moves about 0.35 Å inwards, and its 2 nearest Lu (at first 2.24 Å away) move about 0.2 Å outwards. At a charge of −4, one Bi atom nearby moves 1.0 Å towards the site, and then has 1 O at 2.69 Å, 2 Lu at 3.08 to 3.12 Å and 2 Bi at 3.19 to 3.21 Å.", "At a charge of −4 the defect has more electrons than its kind usually holds. The extra electrons may be trapped on the host's atoms beside it, and no run shows whether they would be lower if trapped far away.", "Another form of this crystal is 5 meV per atom lower, so this one may be unstable to a distortion that this supercell can't hold.", "The remaining notes are on the crystal's structure and ground state.", "Without spin–orbit coupling, a wide gap in r²SCAN of an oxide of Bi is typically within about 10% of the measured edge of absorption."]}, "run_times": {"this_property": ["Our DFT code, r²SCAN single point (20 atoms, 36 k-points): 10 s on 4 vCPUs (AMD EPYC).", "Our DFT code, HSE06 single point with band energies (20 atoms, 24 k-points, bands at 3 k-points): 95 s on 16 vCPUs (AMD EPYC).", "Our DFT code, r²SCAN single point with band energies (20 atoms, 64 k-points, bands at 4 k-points): 17 s on 4 vCPUs (AMD EPYC).", "Our DFT code, r²SCAN DFPT Γ-point phonons, permittivity and Born charges with their ground state (20 atoms, 36 k-points, further k-points of its own for the field's response): 74 s on 16 vCPUs (AMD EPYC).", "pydefect, finite-size charge corrections, 27 runs: 2 to 3 s each on 4 vCPUs (AMD EPYC), summing to 68 s.", "Its runs, timed or not, include those on the perfect crystal, and the semilocal search for the defect's structures."]}}